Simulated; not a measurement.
{"formula": "Sr6Sc2Al4O15", "space_group": "C2", "property": "point defect", "of": {"defect": "Pr on Sr's site", "site": ["Sr", "2b", 0, 0.9401, 0.5]}, "method": {"name": "HSE06 supercell at one k-point, with the atoms held where r²SCAN left them after a search in PBEsol, and corrected for its size, with the 4f electrons of Pr held in the core, as many as Pr³⁺ has", "program": "VASP 6.6.1, with our DFT code for the band gap and the permittivities, and pydefect 0.10.1 for the correction", "known_error": "This sort of defect wasn't checked systematically, but donors' levels deeper than 0.1 eV were 0.3 eV from measured ones on average, and anion vacancies' 0.5 eV; any level at which the 4f shell of Pr gains or loses an electron is missing, and so is any charge that needs one."}, "notes": ["VASP then ran HSE06 on six of the defect's structures and on the perfect cell, with the atoms held. Those are the states that were stable in r²SCAN or might become so, and the hybrid hasn't tested any other charge. The valence-band top is the perfect cell's highest level, moved by r²SCAN's step from its k-point to the true top, and the gap of 5.8 eV is HSE06's by our DFT code.", "The 4f electrons of Pr are held in the core, so any band edge, level or trapping that they would bring is left out.", "This Pr has its usual valence at a charge of +1, so at −1 and −3 the last electrons may be trapped on the host's atoms beside it. Only the nearest neighbours are listed, so longer bonds may be left out.", "The remaining notes are on the crystal's structure and ground state.", "The gap in r²SCAN is typically 20 to 30% too narrow, by our tests."], "caution": "Some of these results are doubtful; see the notes after them.", "values": {"host_band_gap_eV": 5.78, "stable_charges": null, "transition_levels": [{"charges": "+1/-1", "above_valence_band_eV": null, "below_conduction_band_eV": null}, {"charges": "-1/-3", "above_valence_band_eV": null, "below_conduction_band_eV": null}]}, "structure": {"cell": {"a": 17.215, "b": 5.626, "c": 7.559, "beta": 91.33}, "sites": [["Sr", "2a", 0, 0, 0], ["Sr", "2b", 0, 0.9401, 0.5], ["Sr", "4c", 0.1621, 0.5464, 0.9722], ["Sr", "4c", 0.1736, 0.5268, 0.4983], ["Sc", "4c", 0.1583, 0.0263, 0.2489], ["Al", "4c", 0.0153, 0.5007, 0.2283], ["Al", "4c", 0.1923, 0.0352, 0.7552], ["O", "2a", 0, 0.4846, 0], ["O", "4c", 0.0549, 0.2225, 0.2779], ["O", "4c", 0.0707, 0.6064, 0.6894], ["O", "4c", 0.0874, 0.7222, 0.2537], ["O", "4c", 0.1401, 0.03, 0.9535], ["O", "4c", 0.1616, 0.0296, 0.5303], ["O", "4c", 0.2383, 0.3012, 0.2278], ["O", "4c", 0.2472, 0.3006, 0.7664]], "relaxed_in": "r²SCAN", "starting_structure": "a guess, made by putting other elements into another crystal's structure, and relaxing or resizing it with learned potentials"}, "ground_state": {"method": "r²SCAN", "program": "our DFT code", "energy_above_hull_meV_per_atom": 0, "magnetic_order": "none"}, "notes_on_the_results": {"notes": ["Charges from +1 to −3 were calculated, in a supercell of 108 atoms whose images lie 11.7 Å apart. There, at one mean-value k-point, away from Γ, VASP relaxed 22 defect structures with PBEsol, and then, with r²SCAN, the best at each charge that the defect held. A relaxation stops, often at its first step in the second functional, once it is predicted to gain under 4 meV more in the first or 8 meV in the second, and that gain is counted. One that runs out of steps may have up to 50 meV left. The size correction (after Kumagai and Oba) uses a static permittivity of 13.2 to 18.2 by axis. Of three sites it is on the one that is lowest at a charge of +1, by 0.22 and 0.37 eV in PBEsol. Its other charges were started only there, and on another site its levels may differ. Of the four sites that Sr has, only three were calculated.", "The study in r²SCAN has these doubts. At a charge of 0 the electron is loosely trapped. In our tests such ones came out up to 1.1 eV deeper than in HSE06, so that charge's energy and levels aren't settled. At a charge of −3, but for the move of the conduction-band bottom to HSE06's, electrons are bound hardly more deeply than in the perfect crystal, if at all, and may lie on the host. So that charge isn't counted. Whether a charge more negative than −1 is stable isn't known, since that turns on an energy that this method can't give. The hybrid ran only on its structures, so a level beside a charge of −3 isn't settled here either.", "As the Fermi level rises through the gap, the defect's charge seems to go from +1 to −1, then −3. (+1/−1) isn't settled: at a charge of 0, the study in r²SCAN, with self-interaction taken out, traps its electron, and the hybrid binds it less than that study does, and by under 0.6 eV if at all, on a structure from that study. Whatever that state's energy, the charges +1 and −1 cross 5.18 eV above the valence-band top and 0.60 eV below the conduction-band bottom, so the donor level is at least that deep. The charge of −1 may not be stable at all, since the state at a charge of 0 may lie lower. (−1/−3) isn't settled, and came out 5.46 eV above the valence-band top and 0.32 eV below the conduction-band bottom. It takes more than one electron at once, but there the charge −2 lies 0.09 eV higher, so near that a negative U isn't shown.", "Counting from the valence-band top, the study from r²SCAN's energies, in the same gap, has (+1/0) at 5.02 eV; (0/−1) unsettled at 5.32 eV; (−1/−3) at 5.42 eV. That study's energy at a charge of 0 isn't plain r²SCAN's, whose self-interaction tends to spread a carrier. The trapped electron's energy is taken from its orbital, as calculated in the same structure without that carrier. Not all of that study's levels are settled.", "At a charge of +1, it has 8 O at 2.43 to 2.71 Å, where Sr had 8 O at 2.51 to 2.83 Å. At a charge of −1, it has 7 O at 2.39 to 2.64 Å, where Sr had 8 O at 2.51 to 2.83 Å (of which 1 O is now 3.07 Å away), and one O atom has moved 1.4 Å off its site. At a charge of −3, it has 8 O at 2.42 to 2.94 Å, where Sr had 8 O at 2.51 to 2.83 Å, and 2 O atoms have moved 1.2 to 1.3 Å off their sites.", "With self-interaction taken out, the study in r²SCAN traps an electron 0.76 eV from the conduction-band bottom, at a charge of 0. Methods can differ by half an eV or more on such a carrier, even on one structure.", "These further numbers aren't settled. A state at a charge of 0 isn't counted, since a carrier is bound less than in r²SCAN with its self-interaction taken out. If it is counted, then by HSE06's own states, at +1, 0, −1, −2 and −3, the metastable (+1/0) lies 0.34 eV below the conduction-band bottom.", "HSE06 often makes so wide a gap too narrow, by a few tenths of an eV or, in the widest, by over 2 eV, so levels may lie further from one edge or both than is given, and one just inside the true gap may be missed."]}, "run_times": {"this_property": ["Our DFT code, r²SCAN single point (27 atoms, 24 k-points): 25 s on 4 vCPUs (Intel Xeon).", "Our DFT code, HSE06 single point with band energies (27 atoms, 15 k-points, bands at 2 k-points): 97 s on 16 vCPUs (Intel Xeon).", "Our DFT code, r²SCAN single point with band energies (27 atoms, 50 k-points, bands at 4 k-points): 13 s on 16 vCPUs (Intel Xeon).", "Our DFT code, r²SCAN DFPT Γ-point phonons, permittivity and Born charges with their ground state (27 atoms, 24 k-points, further k-points of its own for the field's response): 82 s on 16 vCPUs (Intel Xeon).", "pydefect, finite-size charge corrections, 35 runs: 2 to 4 s each on 4 vCPUs (Intel Xeon), summing to 79 s.", "Its runs, timed or not, include those on the perfect crystal, and the semilocal search for the defect's structures."]}}